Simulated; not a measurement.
{"formula": "FeBO3", "space_group": "R-3c", "property": "infrared spectrum", "method": {"name": "r²SCAN+U (U = 2.5 eV on Fe), from the harmonic vibrations at Γ and the Born charges, with those charges from Berry phases, and with the electronic permittivity in HSE06", "program": "dft", "known_error": "In our tests of r²SCAN on 200 measured infrared and Raman lines of 41 crystals, half of the frequencies were within 1.6% and nine in ten within 7%, soft ones worst, but no intensity was compared with a measurement; none of those tests was on a magnet."}, "notes": ["In our tests HSE06's electronic permittivity was 5% below the measured one in MnO, and 7 to 25% below PBEsol+U's in four oxides.", "By symmetry, the optical modes are A1g + 4Eg, seen in Raman spectra alone; 3A2u + 5Eu, seen in infrared spectra alone; and 2A1u + 3A2g, seen in neither.", "The lines are at their harmonic, transverse frequencies. Stability away from Γ wasn't calculated. Intensities are areas, averaged over directions and for a mole of the formula as it's written. A relative one has the largest as 100, and is null where symmetry forbids the line. Brackets give the direction of the field that is absorbed. Only the main shares of the kinetic energy are given. A line with no motion named may still stretch bonds.", "The remaining notes are on the crystal's structure and ground state.", "In our tests on oxides, the gap in r²SCAN with a U missed measured ones by 0.5 eV on average, and was about as often too wide as too narrow.", "r²SCAN+U can choose the wrong magnetic order, or give one to a crystal that really has none."], "values": {"infrared_active_lines": 8, "strongest_line_cm-1": 1210, "its_intensity_km_per_mol": 3126, "total_intensity_km_per_mol": 5613, "highest_polar_longitudinal_frequency_cm-1": 1377, "lines": [{"frequency_cm-1": 222, "symmetry": "Eu (⊥ c)", "relative_intensity": 4, "raman_active": false, "kinetic_energy": "Fe 68%, O 30%"}, {"frequency_cm-1": 232, "symmetry": "A2u (∥ c)", "relative_intensity": 13, "raman_active": false, "kinetic_energy": "O 49%, Fe 45%"}, {"frequency_cm-1": 268, "symmetry": "Eu (⊥ c)", "relative_intensity": 4, "raman_active": false, "kinetic_energy": "O 51%, Fe 49%"}, {"frequency_cm-1": 270, "symmetry": "Eg", "relative_intensity": null, "raman_active": true, "kinetic_energy": "O 86%", "motion": "shifts BO₃ groups"}, {"frequency_cm-1": 326, "symmetry": "A1u", "relative_intensity": null, "raman_active": false, "kinetic_energy": "Fe 100%"}, {"frequency_cm-1": 344, "symmetry": "Eu (⊥ c)", "relative_intensity": 33, "raman_active": false, "kinetic_energy": "O 61%, Fe 34%", "motion": "stretches Fe–O"}, {"frequency_cm-1": 363, "symmetry": "A2g", "relative_intensity": null, "raman_active": false, "kinetic_energy": "O 81%, B 19%", "motion": "shifts BO₃ groups"}, {"frequency_cm-1": 387, "symmetry": "Eg", "relative_intensity": null, "raman_active": true, "kinetic_energy": "O 98%", "motion": "turns BO₃ groups"}, {"frequency_cm-1": 400, "symmetry": "A2u (∥ c)", "relative_intensity": 6, "raman_active": false, "kinetic_energy": "O 86%", "motion": "turns BO₃ groups"}, {"frequency_cm-1": 496, "symmetry": "A2g", "relative_intensity": null, "raman_active": false, "kinetic_energy": "O 76%, B 24%", "motion": "turns BO₃ groups"}, {"frequency_cm-1": 635, "symmetry": "Eg", "relative_intensity": null, "raman_active": true, "kinetic_energy": "O 92%", "motion": "bends BO₃ groups"}, {"frequency_cm-1": 653, "symmetry": "Eu (⊥ c)", "relative_intensity": 6, "raman_active": false, "kinetic_energy": "O 91%", "motion": "bends BO₃ groups"}, {"frequency_cm-1": 692, "symmetry": "A2u (∥ c)", "relative_intensity": 13, "raman_active": false, "kinetic_energy": "B 77%, O 23%", "motion": "bends BO₃ groups"}, {"frequency_cm-1": 735, "symmetry": "A2g", "relative_intensity": null, "raman_active": false, "kinetic_energy": "B 57%, O 43%", "motion": "bends BO₃ groups"}, {"frequency_cm-1": 929, "symmetry": "A1g", "relative_intensity": null, "raman_active": true, "kinetic_energy": "O 100%", "motion": "stretches B–O symmetrically"}, {"frequency_cm-1": 935, "symmetry": "A1u", "relative_intensity": null, "raman_active": false, "kinetic_energy": "O 100%", "motion": "stretches B–O symmetrically"}, {"frequency_cm-1": 1210, "symmetry": "Eu (⊥ c)", "relative_intensity": 100, "raman_active": false, "kinetic_energy": "B 75%, O 25%", "motion": "stretches B–O antisymmetrically"}, {"frequency_cm-1": 1227, "symmetry": "Eg", "relative_intensity": null, "raman_active": true, "kinetic_energy": "B 76%, O 24%", "motion": "stretches B–O antisymmetrically"}]}, "structure": {"cell": {"a": 4.633, "c": 14.535}, "sites": [["Fe", "6b", 0, 0, 0], ["B", "6a", 0, 0, 0.25], ["O", "18e", 0.2972, 0, 0.25]], "relaxed_in": "r²SCAN+U (U = 2.5 eV on Fe)", "starting_structure": "a measured one from the Crystallography Open Database"}, "ground_state": {"method": "r²SCAN+U", "program": "dft", "energy_above_hull_meV_per_atom": 0, "magnetic_order": "antiferromagnetic"}, "notes_on_the_results": {"notes": ["The Born charges, as means over directions and each element's atoms, are 3.98 for Fe, 2.46 for B and −2.15 for O."]}, "run_times": {"this_property": ["r²SCAN+U finite-difference Γ-point phonons with their ground state (10 atoms, 196 k-points, spin-polarised): 89 s on 16 vCPUs (AMD EPYC).", "r²SCAN+U single point with Berry-phase polarisation (10 atoms, 7×7×7 k-mesh, spin-polarised): 28 s on 4 vCPUs (AMD EPYC).", "r²SCAN+U single point with Berry-phase polarisation, 5 runs (10 atoms, 7×7×7 k-mesh, spin-polarised): 25 to 50 s each on 16 vCPUs, summing to 2.7 min.", "HSE06 single point (10 atoms, 4×4×4 k-mesh, spin-polarised): 26 s on 16 vCPUs (Intel Xeon).", "HSE06 DFPT permittivity and Born charges with their ground state (10 atoms, 4×4×4 k-mesh, 4×4×4 k-mesh for the field's response in a reduced basis, 3×3×3 k-mesh for the exact exchange in that response, spin-polarised): 7.1 min on 16 vCPUs (AMD EPYC).", "Together these used 3.2 vCPU-hours."]}}